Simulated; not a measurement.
{"formula": "Pr2NiO4", "space_group": "I4/mmm", "property": "electronic permittivity and Born charges", "method": {"name": "HSE06 perturbation theory, with the ions held, on the structure from r²SCAN+U (U = 2.4 eV on Ni), in its magnetic order and averaged over that order's domains", "program": "our DFT code", "known_error": "In our tests of HSE06 on 15 magnetic insulators, beside four in which it gave no value or didn't finish, the electronic permittivity was typically 6% from the measured one, and no crystal's mean error was much over 10%, except in two compounds of Eu, whose values were 20 and 51% too high, but no tested crystal had 4f in the core."}, "notes": ["The indices and the reflectance, at normal incidence, hold well below the gap and above the vibrations, and the polarisability is by Clausius and Mossotti's relation. A single permittivity is a mean over directions, and the single index and the reflectance follow from the mean electronic permittivity. The principal indices are listed lowest first, and the birefringence is their spread.", "Tensors have x along a and y in the plane of a and b, and a Born tensor is that of the atom at its site's listed position, with a row for each direction of the field. An element's sites are numbered in the structure's order.", "The structure's stability wasn't tested in HSE06.", "The remaining notes are on the crystal's structure and ground state.", "A real form can lie above another if it is made at high pressure or temperature. DFT can also misrank two forms, as r²SCAN puts rutile above anatase, and hcp Co above bcc.", "Pr is calculated as trivalent, with its 4f electrons held in the core, so their moment and levels are left out. Its PAW file is pslibrary's, regenerated with an added f projector that was set by agreement with VASP.", "Pr's filled 4f level can really lie above the anions' bands, and narrow the gap greatly.", "In our tests on oxides of divalent Mn or Ni, the gap in r²SCAN with a U was mostly too narrow, by up to 1.8 eV.", "r²SCAN+U can choose the wrong magnetic order, or give one to a crystal that really has none."], "caution": "The crystal's structure or ground state is in some doubt; see the notes after the results.", "structure": {"cell": {"a": 3.849, "c": 12.441}, "sites": [["Pr", "4e", 0, 0, 0.3645], ["Ni", "2a", 0, 0, 0], ["O", "4c", 0, 0.5, 0], ["O", "4e", 0, 0, 0.1767]], "relaxed_in": "r²SCAN+U (U = 2.4 eV on Ni)", "starting_structure": "a calculated one from the Materials Project"}, "values": {"electronic_permittivity": 4.67, "refractive_index": 2.16, "principal_refractive_indices": [2.128, 2.128, 2.228], "birefringence": 0.1, "reflectance_below_the_gap": 0.135, "electronic_polarisability_Å3_per_formula_unit": 12.1, "electronic_permittivity_tensor": [[4.53, 0, 0], [0, 4.53, 0], [0, 0, 4.97]], "born_charges_e": [{"site": "Pr", "mean": 4.03, "tensor": [[3.77, 0, 0], [0, 3.77, 0], [0, 0, 4.54]]}, {"site": "Ni", "mean": 1.76, "tensor": [[1.72, 0, 0], [0, 1.72, 0], [0, 0, 1.83]]}, {"site": "O1", "mean": -2.35, "tensor": [[-2.43, 0, 0], [0, -2.39, 0], [0, 0, -2.24]]}, {"site": "O2", "mean": -2.55, "tensor": [[-2.22, 0, 0], [0, -2.22, 0], [0, 0, -3.21]]}]}, "ground_state": {"method": "r²SCAN+U", "program": "our DFT code", "energy_above_hull_meV_per_atom": 21, "magnetic_order_without_4f_moments": "antiferromagnetic"}, "notes_on_the_results": {"notes": ["The remaining notes are on the crystal's structure and ground state.", "Another structure of this formula, a measured one (COD 1006010) in space group Cmce, lies 8 meV per atom below the crystal."]}, "run_times": {"this_property": ["Our DFT code, HSE06 single point (14 atoms, 36 k-points, spin-polarised): 1.7 min on 16 vCPUs (AMD EPYC).", "Our DFT code, HSE06 DFPT permittivity and Born charges with their ground state (14 atoms, 36 k-points, spin-polarised): 7.5 min on 32 vCPUs (AMD EPYC).", "Together these used 4.5 vCPU-hours."]}}